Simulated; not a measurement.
{"formula": "Hg4Se3S", "space_group": "Pmn2_1", "property": "electric field gradients and quadrupole couplings", "method": {"name": "r²SCAN+rVV10", "program": "dft", "known_error": "These runs use's own PAW data, which differ from the ground state's."}, "notes": ["The gradients are for atoms at rest. Vzz is the tensor's principal value of largest size. A coupling is the size of eQVzz/h, for the isotope's tabulated quadrupole moment Q (Stone, IAEA, INDC(NDS)-0833, 2021). A site's number counts its element's sites in the structure's order.", "Spin–orbit coupling is left out, which can move the gradients at and beside Hg. In our tests it moved some heavy elements' by next to nothing, and Bi's in Bi₂Se₃ by over half."], "caution": "Some of these results are doubtful; see the notes after them.", "structure": {"cell": {"a": 8.591, "b": 7.447, "c": 7.035}, "sites": [["Hg", "2a", 0, 0.1547, 0], ["Hg", "2a", 0, 0.8276, 0.4856], ["Hg", "4b", 0.244, 0.671, 0.0025], ["Se", "2a", 0, 0.1619, 0.6215], ["Se", "4b", 0.2486, 0.333, 0.1232], ["S", "2a", 0, 0.8319, 0.1219]], "relaxed_in": "r²SCAN+rVV10", "starting_structure": "a calculated one from the Alexandria database"}, "values": {"sites": {"Hg1": {"Vzz_1e21_V_per_m2": -3.45, "asymmetry": 0.35, "Vzz_axis": "towards a neighbouring S", "isotope": "201Hg", "quadrupole_coupling_size_MHz": 32.3, "highest_NQR_line_MHz": 16.5}, "Hg2": {"Vzz_1e21_V_per_m2": -3.04, "asymmetry": 0.94, "Vzz_axis": "towards a neighbouring S", "isotope": "201Hg", "quadrupole_coupling_size_MHz": 28.4, "highest_NQR_line_MHz": 16.2}, "Hg3": {"Vzz_1e21_V_per_m2": -3.05, "asymmetry": 0.64, "Vzz_axis": "towards a neighbouring S", "isotope": "201Hg", "quadrupole_coupling_size_MHz": 28.5, "highest_NQR_line_MHz": 15.2}, "Se1": {"Vzz_1e21_V_per_m2": -1.6, "asymmetry": 0.6}, "Se2": {"Vzz_1e21_V_per_m2": -1.08, "asymmetry": 0.44}, "S": {"Vzz_1e21_V_per_m2": -0.34, "asymmetry": 0.5, "isotope": "33S", "quadrupole_coupling_size_MHz": 0.563, "highest_NQR_line_MHz": 0.293}}}, "ground_state": {"method": "r²SCAN+rVV10", "program": "dft", "energy_above_hull_meV_per_atom": 34, "magnetic_order": "none"}, "notes_on_the_results": {"notes": ["At Se1, Se2 and S, a coarser mesh of k-points may change the gradient by up to a quarter, or by 0.04 × 10²¹ V/m² where it is small.", "We haven't compared a gradient at Hg1, Hg2 and Hg3 with measurement, so the known error doesn't cover it.", "Where the asymmetry is near 1, Vzz's sign and axis say little.", "The remaining notes are on the crystal's structure and ground state.", "The ground state's bands, in r²SCAN+rVV10, touch or overlap only slightly, and that functional can close a real gap."]}, "run_times": {"this_property": ["r²SCAN+rVV10 single point with electric field gradients (16 atoms, 420 k-points): 5.2 min on 4 vCPUs (Intel Xeon).", "r²SCAN+rVV10 single point with electric field gradients on a coarser k-mesh as a check (16 atoms, 200 k-points): 96 s on 4 vCPUs (Intel Xeon).", "Together these used 27 vCPU-minutes."]}}